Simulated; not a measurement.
{"formula": "Lu3Y13O24", "space_group": "P1", "property": "Pockels effect", "method": {"name": "r²SCAN perturbation theory for χ⁽²⁾, the Raman tensors, the Born charges and the vibrations at Γ, in a clamped cell at 0 K and at low optical frequency", "program": "The DFT code, with our own scripts for combining those by Veithen, Gonze and Ghosez's formula", "known_error": "In our tests on ten bulk crystals with gaps over 1.5 eV in r²SCAN, a main entry was typically 16% from the measured one and 0.6 to 1.3 times it, but three or four times off against films of AlN and GaN, and other entries were rougher."}, "notes": ["r is in Voigt's notation, with x along a and y in the plane of a and b. Symmetry gives the entries that aren't listed, and all change sign in the inverted crystal.", "Each largest value is over all polarisations of the light and directions of the field. The field's sense, which isn't given, is the one that makes r positive, and its parts' signs follow that.", "A field E changes the refractive index n by −n³rE/2.", "The electrons' and the ions' parts are given for the six largest entries only.", "The remaining notes are on the crystal's structure and ground state.", "The gap in r²SCAN is typically 20 to 30% too narrow, by our tests."], "structure": {"cell": {"a": 9.138, "b": 9.146, "c": 9.151, "alpha": 109.48, "beta": 109.45, "gamma": 109.39}, "sites": [["Lu", "1a", 0, 0, 0], ["Lu", "1a", 0.2162, 0.7524, 0.9674], ["Lu", "1a", 0.4993, 0.0006, 0.4986], ["Y", "1a", 0.034, 0.7849, 0.2489], ["Y", "1a", 0.2487, 0.0323, 0.7827], ["Y", "1a", 0.2493, 0.5347, 0.2819], ["Y", "1a", 0.2829, 0.25, 0.5318], ["Y", "1a", 0.4667, 0.7191, 0.7503], ["Y", "1a", 0.4977, 0.5006, 1], ["Y", "1a", 0.5308, 0.2813, 0.2499], ["Y", "1a", 0.7158, 0.7511, 0.4684], ["Y", "1a", 0.7488, 0.9673, 0.2167], ["Y", "1a", 0.7504, 0.4681, 0.7186], ["Y", "1a", 0.782, 0.2488, 0.0321], ["Y", "1a", 0.9657, 0.217, 0.7507], ["Y", "1a", 0.9999, 0.5011, 0.5013], ["O", "1a", 0.0143, 0.4729, 0.7453], ["O", "1a", 0.0328, 0.0441, 0.2682], ["O", "1a", 0.043, 0.2684, 0.0329], ["O", "1a", 0.2273, 0.2705, 0.759], ["O", "1a", 0.2287, 0.4592, 0.4893], ["O", "1a", 0.2372, 0.7711, 0.7308], ["O", "1a", 0.2637, 0.9887, 0.5319], ["O", "1a", 0.2674, 0.0299, 0.0428], ["O", "1a", 0.2748, 0.7661, 0.2277], ["O", "1a", 0.457, 0.49, 0.2292], ["O", "1a", 0.4644, 0.7407, 0.0108], ["O", "1a", 0.4899, 0.2258, 0.4579], ["O", "1a", 0.5082, 0.7764, 0.5423], ["O", "1a", 0.5301, 0.2606, 0.9893], ["O", "1a", 0.5421, 0.5119, 0.7725], ["O", "1a", 0.724, 0.2352, 0.7681], ["O", "1a", 0.7319, 0.9669, 0.957], ["O", "1a", 0.7358, 0.0117, 0.4679], ["O", "1a", 0.7612, 0.23, 0.272], ["O", "1a", 0.7702, 0.5421, 0.5111], ["O", "1a", 0.7705, 0.7296, 0.2394], ["O", "1a", 0.9587, 0.733, 0.967], ["O", "1a", 0.966, 0.957, 0.732], ["O", "1a", 0.9886, 0.5326, 0.2598]], "relaxed_in": "r²SCAN", "starting_structure": "a guess, made by putting other elements into another crystal's structure, and relaxing or resizing it with learned potentials"}, "values": {"largest_r_pm_per_V": 0.1, "largest_n3r_pm_per_V": 0.71, "largest_n3r_over_the_permittivity_along_the_field_pm_per_V": 0.06, "of_the_largest_r": {"light_polarised": "at θ = 45° from z and φ = −104° from x", "field": "at θ = 17° from z and φ = −124° from x", "electrons_part_pm_per_V": 0.02, "ions_part_pm_per_V": 0.08, "clamped_permittivity_along_the_field": 12.8}, "r_pm_per_V": {"r11": 0.08, "r23": 0.05, "r43": -0.05, "r32": -0.05, "r33": 0.04, "r62": -0.02, "r51": 0.02, "r53": -0.02, "r12": -0.02, "r13": 0.01, "r41": 0.01, "r22": 0.01, "r21": -0.01, "r52": -0.01, "r61": 0.0, "r31": 0.0, "r63": 0.0, "r42": 0.0}, "electrons_parts_pm_per_V": {"r11": 0.02, "r23": 0.0, "r43": -0.02, "r32": -0.02, "r33": 0.0, "r62": -0.01}, "ions_parts_pm_per_V": {"r11": 0.07, "r23": 0.05, "r43": -0.03, "r32": -0.03, "r33": 0.04, "r62": -0.01}, "refractive_indices_for_light_polarised": {"at θ = 66° from z and φ = 62° from x": 1.942, "at θ = 38° from z and φ = −63° from x": 1.943, "at θ = 63° from z and φ = 165° from x": 1.944}}, "ground_state": {"method": "r²SCAN", "program": "dft", "energy_above_hull_meV_per_atom": 2, "magnetic_order": "none"}, "notes_on_the_results": {"notes": ["The electrons' response keeps r²SCAN's own gap, which is about 4.4 eV on its k-mesh, though a mesh can miss the band edges. The cell is clamped, as above its acoustic resonances, so the part that a piezoelectric strain adds is left out.", "The product n³r is largest for about the same light and field as r.", "The ratio of n³r to the clamped permittivity along the field is largest for about the same light and field as r."]}, "run_times": {"this_property": ["r²SCAN DFPT Raman tensors and χ⁽²⁾ with their ground state (40 atoms, 2×2×2 k-mesh, 3×3×3 k-mesh for the density and further k-points of its own for the field's response): 8.7 min on 16 vCPUs (Intel Xeon).", "r²SCAN DFPT Γ-point phonons, permittivity and Born charges with their ground state (40 atoms, 3×3×3 k-mesh, further k-points of its own for the field's response): 9.3 min on 16 vCPUs (Intel Xeon).", "Together these used 4.8 vCPU-hours."]}}